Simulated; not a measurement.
{"formula": "MgF2", "space_group": "Pbcn", "property": "point defect", "of": {"defect": "interstitial Cu"}, "method": {"name": "r²SCAN supercell at one k-point, searched from several starting structures in PBEsol, corrected for its size, and set against HSE06's band edges", "program": "VASP 6.6.1, with our DFT code for the band edges and the permittivity, and pydefect 0.10.1 for the correction", "known_error": "This sort of defect wasn't checked systematically, but donors' levels deeper than 0.1 eV were 0.4 eV from measured ones on average, and anion vacancies' 0.6 eV; formation energies were 0.5 eV off for Schottky and Frenkel pairs, nearly all in halides, and a like calculation of neutral oxygen vacancies was 0.8 eV off."}, "notes": ["Charges from +3 to −1 were calculated, in a supercell of 96 atoms whose images lie 10.7 Å apart. There, at one mean-value k-point, away from Γ, VASP relaxed 17 defect structures with PBEsol, and then, with r²SCAN, the best at each charge that the defect held. A relaxation stops, often at its first step in the second functional, once it is predicted to gain under 4 meV more in the first or 8 meV in the second, and that gain is counted. One that runs out of steps may have up to 50 meV left. The size correction (after Kumagai and Oba) uses a static permittivity of 5.3 to 5.5 by axis.", "The remaining notes are on the crystal's structure and ground state.", "The gap of a halide in r²SCAN is typically 25 to 35% too narrow, by our tests."], "caution": "Some of these results are doubtful; see the notes after them.", "structure": {"cell": {"a": 4.582, "b": 5.554, "c": 5.045}, "sites": [["Mg", "4c", 0, 0.1565, 0.25], ["F", "8d", 0.2297, 0.1151, 0.5822]], "relaxed_in": "r²SCAN", "starting_structure": "a calculated one from the Materials Cloud three-dimensional crystals database, as copied in the data set Massive Atomic Diversity"}, "values": {"stable_charges": null, "transition_levels": null, "formation_energy_with_fermi_level_at_valence_band_top_eV": null, "formation_energy_with_fermi_level_in_mid_gap_eV": null}, "ground_state": {"method": "r²SCAN", "program": "our DFT code", "energy_above_hull_meV_per_atom": 7, "magnetic_order": "none"}, "notes_on_the_results": {"notes": ["The band edges are HSE06's, by our DFT code, 9.7 eV apart. Aligned by the mean electrostatic potential, HSE06's valence-band top lies 1.11 eV below r²SCAN's, and its conduction-band bottom 0.31 eV above r²SCAN's, whose gap is 8.25 eV with the supercell's settings. Unless it is said below, a deep level stays put while those edges move, so its depth changes by that edge's shift.", "The defect's levels aren't settled, since at a charge of +3 a run didn't finish or didn't settle.", "The study goes on without counting those runs of the defect, so none of the numbers below is settled. As the Fermi level rises through the gap, the defect's charge goes from +3 to +2, then +1, then −1. (+3/+2) lies 0.51 eV above the valence-band top and 9.15 eV below the conduction-band bottom. (+2/+1) lies 3.62 eV above the valence-band top and 6.04 eV below the conduction-band bottom. (+1/−1) lies 8.03 eV above the valence-band top and 1.63 eV below the conduction-band bottom. It takes more than one electron at once, but there the charge 0 lies 0.06 eV higher, so near that a negative U isn't shown.", "At a charge of +1, it has 6 F at 2.03 to 2.17 Å. At a charge of +2, with one unpaired electron and 76% of the atoms' spin on one Cu, it has 6 F at 1.90 to 2.11 Å. At a charge of +3, with two unpaired electrons and 58% of the atoms' spin on one Cu, it has 6 F at 1.88 Å. At a charge of −1, it has 4 F at 2.28 to 2.49 Å and 4 Mg at 2.42 to 2.57 Å, and 2 F atoms have moved 0.7 to 0.9 Å away from it.", "Formation energy, not settled: 3.22 eV with the Fermi level in mid-gap (−5.74 eV at the valence-band top and 4.79 eV at the conduction-band bottom), under the conditions of growth that favour the defect most, with a chemical potential, counted from the element at 0 K, of 0.00 eV for Cu, in equilibrium with elemental Cu. Where the energy is below zero, the defect would form until it had moved the Fermi level.", "At a charge of +2 the defect can capture an electron from the conduction-band bottom, which frees 6.04 eV. Its luminescence isn't settled, since its levels aren't, so these numbers are only for information. The atoms then move, by 2.4 amu^½ Å in mass-weighted distance, and give 2.12 eV to phonons, so the emission peaks at 3.92 eV. Of that relaxation, 0.67 eV is the correction for the cell's size, mostly for the ions' polarisation beyond it. The motion and its forces are only those within the cell. By the forces that set off that motion, the phonons' mean energy is 62 meV, and so the Huang–Rhys factor is 34. That makes the band 0.85 eV wide at half its height in the cold, and 0.93 eV at 300 K. The two states' parabolas cross 1.8 eV up, which is the classical barrier to capture without light. Any error in HSE06's gap passes into these energies.", "At a charge of +3 at least one starting structure didn't settle, or rearranged the whole cell, and is left out. Where Cu has a partly filled d or f shell, its levels are less sure, since r²SCAN misplaces such a shell.", "No charge more positive than +3 was calculated, though it may reach one, so a level may be missing, and the formation energy too high. Each charge's spin was chosen in PBEsol, at a k-point that splits degenerate levels, so a higher one may be the true one. Only the nearest neighbours are listed, so longer bonds may be left out.", "The remaining notes are on the crystal's structure and ground state.", "The crystal lies 7 meV per atom above another structure of this formula, one from the Materials Project in space group P4_2/mnm."]}, "run_times": {"this_property": ["Our DFT code, r²SCAN single point (12 atoms, 72 k-points): 3 s on 4 vCPUs (AMD EPYC 9R05).", "Our DFT code, HSE06 single point with band energies (12 atoms, 54 k-points, bands at 1 k-point): 17 s on 16 vCPUs (AMD EPYC).", "Our DFT code, r²SCAN single point with band energies (12 atoms, 192 k-points, bands at 4 k-points): 9 s on 4 vCPUs (AMD EPYC).", "Our DFT code, r²SCAN DFPT Γ-point phonons, permittivity and Born charges with their ground state (12 atoms, 72 k-points, further k-points of its own for the field's response): 13 s on 16 vCPUs (AMD EPYC).", "pydefect, finite-size charge corrections, 20 runs: 2 to 3 s each on 4 vCPUs, summing to 51 s.", "Its runs, timed or not, include those on the perfect crystal, and any on an element, but not those behind its hull of competing phases."]}}